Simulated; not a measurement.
{"formula": "V4Rh3Ir2", "space_group": "C2/m", "property": "electric field gradients and quadrupole couplings", "method": {"name": "r²SCAN", "program": "dft", "known_error": "These runs use the DFT code's usual PAW data, as the ground state did."}, "notes": ["The gradients are for atoms at rest. Vzz is the tensor's principal value of largest size. A coupling is the size of eQVzz/h, for the isotope's tabulated quadrupole moment Q (Stone, IAEA, INDC(NDS)-0833, 2021). A site's number counts its element's sites in the structure's order.", "Spin–orbit coupling is left out, which can move the gradients at and beside Ir. In our tests it moved some heavy elements' by next to nothing, and Bi's in Bi₂Se₃ by over half.", "The gradients are those of the magnetic state, whose order, uneven filling of the orbitals or slight distortion can give a site a gradient or an asymmetry that the structure's symmetry forbids. Where it makes a site's atoms differ, the largest is given. An NQR line leaves out the hyperfine field of that order, which would split it.", "The remaining notes are on the crystal's structure and ground state.", "r²SCAN can give a metal moments that are too large, or that the real one lacks, and can choose the wrong order."], "caution": "Some of these results are doubtful; see the notes after them.", "structure": {"cell": {"a": 8.3, "b": 3.829, "c": 8.01, "beta": 105.5}, "sites": [["V", "4i", 0.0105, 0, 0.3345], ["V", "4i", 0.3359, 0, 0.1087], ["Rh", "2a", 0, 0, 0], ["Rh", "4i", 0.3345, 0, 0.4407], ["Ir", "4i", 0.3307, 0, 0.7789]], "relaxed_in": "r²SCAN", "starting_structure": "a calculated one from the Alexandria database"}, "values": {"sites": {"V1": {"Vzz_1e21_V_per_m2": 1.4, "asymmetry": 0.76, "isotope": "51V", "quadrupole_coupling_size_MHz": 1.76, "highest_NQR_line_MHz": 0.354}, "V2": {"Vzz_1e21_V_per_m2": -1.54, "asymmetry": 0.92, "isotope": "51V", "quadrupole_coupling_size_MHz": 1.93, "highest_NQR_line_MHz": 0.376}, "Rh1": {"Vzz_1e21_V_per_m2": 6.04, "asymmetry": 0.31}, "Rh2": {"Vzz_1e21_V_per_m2": -2.76, "asymmetry": 0.86}, "Ir": {"Vzz_1e21_V_per_m2": 8.13, "asymmetry": 0.76, "Vzz_axis": "at 47° to its shortest bond (to V)", "isotope": "191Ir", "quadrupole_coupling_size_MHz": 160, "highest_NQR_line_MHz": 87.6}}}, "ground_state": {"method": "r²SCAN", "program": "dft", "energy_above_hull_meV_per_atom": 71, "magnetic_order": "antiferromagnetic"}, "notes_on_the_results": {"notes": ["By Löwdin's projections in the DFT code, Ir's d orbitals hold 7.94 electrons, and dxy + dx²−y² − (dxz + dyz)/2 − dz² is 0.00, with z along the axis of Vzz. These counts move charge from anions to cations, so they compare only between sites with like neighbours, and to about 0.03 electron. A positive imbalance makes Vzz more positive, but uneven p orbitals, which aren't counted, often outweigh it.", "The gradient at Ir is less sure than the known error says.", "At V1, V2, Rh1 and Rh2, a coarser mesh of k-points may change the gradient by up to a quarter, or by 0.04 × 10²¹ V/m² where it is small.", "Where the asymmetry is near 1, Vzz's sign and axis say little."]}, "run_times": {"this_property": ["r²SCAN single point with electric field gradients (18 atoms, 972 k-points, spin-polarised): 2.5 min on 16 vCPUs (Intel Xeon).", "r²SCAN single point with electric field gradients on a coarser k-mesh as a check (18 atoms, 405 k-points, spin-polarised): 89 s on 16 vCPUs (Intel Xeon).", "r²SCAN single point (18 atoms, 392 k-points, spin-polarised): 89 s on 16 vCPUs (AMD EPYC).", "Together these used 88 vCPU-minutes."]}}